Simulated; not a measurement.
{"material": "amorphous Ta₀.₆Al₀.₄O₁.₈N₀.₂ on GaN", "family": "amorphous insulators on GaN and silicon carbide", "design": {"channel": "GaN", "host": "Ta", "guest": "Al", "share": 0.4, "nitrogen": 0.1}, "what": "one periodic stack of amorphous Ta₀.₆Al₀.₄O₁.₈N₀.₂ and GaN(0001), with two interfaces", "formula": "Al15Ga120Ta23H18N128O77", "method": "Quenched from the melt with the learned potential PET-MAD, and partly relaxed in r²SCAN with the channel's inner planes held. The barriers use this stack's line-up, HSE06 edges for the channel, and dielectric-dependent PBE0 edges for the vibrating glass. The channel is two mirrored halves, whose backs are capped with hydrogen and face each other across a gap.", "check_against_measurements": {"summary": "Barriers for holes were compared with 18 photoemission values from three groups, mostly of simple oxides on GaN. A change of insulator within one group's values was 0.63 eV off, against 1.03 eV for predicting no change, but among the metal oxides alone it was hardly better than predicting no change. Barriers for electrons failed the same check (1.6 eV off, no better than no change), and oxynitrides, the interface's own dipole and the other properties are unchecked.", "properties": {"barrier for holes": {"bar": "missed, with an error in a change of 0.63 eV, where 0.5 was allowed and predicting no change gives 1.03", "least_change_taken_as_resolved": "0.65 eV"}}, "failed": {"barrier for electrons": "an error in a change of 1.63 eV, against a bar of 0.50 and 1.60 for predicting no change"}}, "known_limit": "Against 12 measured cases on GaN and SiC, ten of this method's conduction edges were within about 0.8 eV, as often high as low. MgO's was about 3 eV too low, and that of an oxide of Al and Ti 1.5 eV too high. So a change in the barrier for electrons between insulators was no better than predicting none.", "caveats": ["By our own rule, a cell is partly crystallised if its cations' strongest Bragg peak is over half a perfect crystal's. Glassy ones have 0.15 to 0.4 of it, and some lie between.", "The hybrid's gaps of these glasses can miss those of real films by about 2 eV either way. Silica's is 9.9 eV against a measured 8.9 (Afanas'ev and Stesmans, 2000), and MgO's barriers on GaN are 2.3 eV for holes and 0.1 for electrons, against a measured 1.2 and 2.8 (Supardan and colleagues, 2019)."], "against_photoemission": "This very pair wasn't compared. In the check's Ta₂O₅ on GaN, the insulator's conduction edge over the channel's valence edge is 0.78 eV above one group's measured value, and the barrier for holes is 0.44 eV above one group's measured value. Nitrogen moves the valence edge, and this design may miss by another amount.", "quench_ps": 13.8, "partly_crystallised": false, "strongest_bragg_peak_of_the_cations": 0.298, "barriers_ev": {"electrons": 1.208, "holes": 1.093}, "r2scan_gap_at_one_k_point_ev": 2.357, "largest_force_left_ev_angstrom": 0.117, "structure_from_learned_potential": {"lattice_angstrom": [[9.567, 5.524, 0.0], [-9.567, 5.524, 0.0], [0.0, 0.0, 46.269]], "sites_fractional": [["Ga", 0.0009, 0.5023, 0.6093], ["Ga", 0.168, 0.8352, 0.6062], ["Ga", 0.0002, 0.9955, 0.6062], ["Ga", 0.1652, 0.33, 0.6071], ["Ga", 0.3313, 0.6667, 0.6042], ["Ga", 0.3313, 0.1652, 0.6061], ["Ga", 0.4963, 0.5004, 0.6075], ["Ga", 0.663, 0.8307, 0.6053], ["Ga", 0.4983, 0.9983, 0.6056], ["Ga", 0.6645, 0.3281, 0.6061], ["Ga", 0.8334, 0.6655, 0.6058], ["Ga", 0.8303, 0.1646, 0.6046], ["N", 0.1646, 0.6665, 0.5919], ["N", 0.3333, 0.0024, 0.5918], ["N", 0.1648, 0.1652, 0.5926], ["N", 0.3305, 0.4974, 0.5926], ["N", 0.4976, 0.8319, 0.5908], ["N", 0.499, 0.3341, 0.5932], ["N", 0.6643, 0.6629, 0.593], ["N", 0.8338, 0.9976, 0.593], ["N", 0.6642, 0.1649, 0.591], ["N", 0.8312, 0.4963, 0.5937], ["N", 0.999, 0.8311, 0.5914], ["N", 0.0004, 0.3338, 0.5938], ["Ga", 0.1658, 0.6665, 0.5503], ["Ga", 0.3332, 0.0002, 0.5501], ["Ga", 0.1665, 0.1666, 0.5504], ["Ga", 0.3332, 0.4994, 0.5504], ["Ga", 0.4995, 0.8334, 0.5496], ["Ga", 0.5, 0.3336, 0.5507], ["Ga", 0.6663, 0.6657, 0.5505], ["Ga", 0.8337, 0.9995, 0.5504], ["Ga", 0.6658, 0.1664, 0.5497], ["Ga", 0.8337, 0.4994, 0.551], ["Ga", 0.0003, 0.8332, 0.55], ["Ga", 0.0008, 0.3345, 0.551], ["N", 0.0, 0.5, 0.5364], ["N", 0.1667, 0.8333, 0.5364], ["N", 0.0, 0.0, 0.5364], ["N", 0.1667, 0.3333, 0.5364], ["N", 0.3333, 0.6667, 0.5364], ["N", 0.3333, 0.1667, 0.5364], ["N", 0.5, 0.5, 0.5364], ["N", 0.6667, 0.8333, 0.5364], ["N", 0.5, 0.0, 0.5364], ["N", 0.6667, 0.3333, 0.5364], ["N", 0.8333, 0.6667, 0.5364], ["N", 0.8333, 0.1667, 0.5364], ["Ga", 0.0, 0.5, 0.4941], ["Ga", 0.1667, 0.8333, 0.4941], ["Ga", 0.0, 0.0, 0.4941], ["Ga", 0.1667, 0.3333, 0.4941], ["Ga", 0.3333, 0.6667, 0.4941], ["Ga", 0.3333, 0.1667, 0.4941], ["Ga", 0.5, 0.5, 0.4941], ["Ga", 0.6667, 0.8333, 0.4941], ["Ga", 0.5, 0.0, 0.4941], ["Ga", 0.6667, 0.3333, 0.4941], ["Ga", 0.8333, 0.6667, 0.4941], ["Ga", 0.8333, 0.1667, 0.4941], ["N", 0.1667, 0.6667, 0.4803], ["N", 0.3333, 1.0, 0.4803], ["N", 0.1667, 0.1667, 0.4803], ["N", 0.3333, 0.5, 0.4803], ["N", 0.5, 0.8333, 0.4803], ["N", 0.5, 0.3333, 0.4803], ["N", 0.6667, 0.6667, 0.4803], ["N", 0.8333, 1.0, 0.4803], ["N", 0.6667, 0.1667, 0.4803], ["N", 0.8333, 0.5, 0.4803], ["N", 0.0, 0.8333, 0.4803], ["N", 1.0, 0.3333, 0.4803], ["Ga", 0.1667, 0.6667, 0.438], ["Ga", 0.3333, 1.0, 0.438], ["Ga", 0.1667, 0.1667, 0.438], ["Ga", 0.3333, 0.5, 0.438], ["Ga", 0.5, 0.8333, 0.438], ["Ga", 0.5, 0.3333, 0.438], ["Ga", 0.6667, 0.6667, 0.438], ["Ga", 0.8333, 1.0, 0.438], ["Ga", 0.6667, 0.1667, 0.438], ["Ga", 0.8333, 0.5, 0.438], ["Ga", 0.0, 0.8333, 0.438], ["Ga", 1.0, 0.3333, 0.438], ["N", 0.0, 0.5, 0.4242], ["N", 0.1667, 0.8333, 0.4242], ["N", 0.0, 0.0, 0.4242], ["N", 0.1667, 0.3333, 0.4242], ["N", 0.3333, 0.6667, 0.4242], ["N", 0.3333, 0.1667, 0.4242], ["N", 0.5, 0.5, 0.4242], ["N", 0.6667, 0.8333, 0.4242], ["N", 0.5, 0.0, 0.4242], ["N", 0.6667, 0.3333, 0.4242], ["N", 0.8333, 0.6667, 0.4242], ["N", 0.8333, 0.1667, 0.4242], ["Ga", 0.0, 0.5, 0.3819], ["Ga", 0.1667, 0.8333, 0.3819], ["Ga", 0.0, 0.0, 0.3819], ["Ga", 0.1667, 0.3333, 0.3819], ["Ga", 0.3333, 0.6667, 0.3819], ["Ga", 0.3333, 0.1667, 0.3819], ["Ga", 0.5, 0.5, 0.3819], ["Ga", 0.6667, 0.8333, 0.3819], ["Ga", 0.5, 0.0, 0.3819], ["Ga", 0.6667, 0.3333, 0.3819], ["Ga", 0.8333, 0.6667, 0.3819], ["Ga", 0.8333, 0.1667, 0.3819], ["N", 0.1667, 0.6667, 0.368], ["N", 0.3333, 1.0, 0.368], ["N", 0.1667, 0.1667, 0.368], ["N", 0.3333, 0.5, 0.368], ["N", 0.5, 0.8333, 0.368], ["N", 0.5, 0.3333, 0.368], ["N", 0.6667, 0.6667, 0.368], ["N", 0.8333, 1.0, 0.368], ["N", 0.6667, 0.1667, 0.368], ["N", 0.8333, 0.5, 0.368], ["N", 0.0, 0.8333, 0.368], ["N", 1.0, 0.3333, 0.368], ["H", 0.3333, 1.0, 0.346], ["H", 0.1667, 0.1667, 0.346], ["H", 0.3333, 0.5, 0.346], ["H", 0.5, 0.8333, 0.346], ["H", 0.6667, 0.6667, 0.346], ["H", 0.6667, 0.1667, 0.346], ["H", 0.8333, 0.5, 0.346], ["H", 0.0, 0.8333, 0.346], ["H", 1.0, 0.3333, 0.346], ["Ga", 0.9996, 0.4959, 0.0017], ["Ga", 0.169, 0.8302, 0.9968], ["Ga", 0.0001, 0.9989, 0.0004], ["Ga", 0.1637, 0.3324, 0.9965], ["Ga", 0.3363, 0.6621, 0.0004], ["Ga", 0.3316, 0.1657, 0.0037], ["Ga", 0.5041, 0.4946, 0.9999], ["Ga", 0.6701, 0.8331, 0.0016], ["Ga", 0.4987, 0.003, 0.001], ["Ga", 0.6662, 0.3329, 0.0027], ["Ga", 0.8345, 0.6682, 0.9977], ["Ga", 0.8318, 0.164, 0.0033], ["N", 0.1691, 0.6637, 0.0127], ["N", 0.328, 0.9954, 0.0145], ["N", 0.163, 0.1669, 0.0133], ["N", 0.3351, 0.4941, 0.0129], ["N", 0.5012, 0.8348, 0.0131], ["N", 0.5018, 0.333, 0.0158], ["N", 0.6686, 0.6645, 0.0142], ["N", 0.8344, 0.9979, 0.0148], ["N", 0.6649, 0.1668, 0.0157], ["N", 0.834, 0.5032, 0.0136], ["N", 0.0021, 0.8311, 0.0122], ["N", 0.0007, 0.3307, 0.0149], ["Ga", 0.1673, 0.667, 0.0556], ["Ga", 0.332, 0.9984, 0.0563], ["Ga", 0.1654, 0.1674, 0.0558], ["Ga", 0.3332, 0.4982, 0.0554], ["Ga", 0.5002, 0.8336, 0.056], ["Ga", 0.5006, 0.3342, 0.0572], ["Ga", 0.6673, 0.6658, 0.0561], ["Ga", 0.8337, 0.9995, 0.0568], ["Ga", 0.6661, 0.1666, 0.0571], ["Ga", 0.8336, 0.5014, 0.0561], ["Ga", 0.0005, 0.8325, 0.0551], ["Ga", 0.0012, 0.3333, 0.0564], ["N", 0.0, 0.5, 0.07], ["N", 0.1667, 0.8333, 0.07], ["N", 0.0, 0.0, 0.07], ["N", 0.1667, 0.3333, 0.07], ["N", 0.3333, 0.6667, 0.07], ["N", 0.3333, 0.1667, 0.07], ["N", 0.5, 0.5, 0.07], ["N", 0.6667, 0.8333, 0.07], ["N", 0.5, 0.0, 0.07], ["N", 0.6667, 0.3333, 0.07], ["N", 0.8333, 0.6667, 0.07], ["N", 0.8333, 0.1667, 0.07], ["Ga", 0.0, 0.5, 0.1123], ["Ga", 0.1667, 0.8333, 0.1123], ["Ga", 0.0, 0.0, 0.1123], ["Ga", 0.1667, 0.3333, 0.1123], ["Ga", 0.3333, 0.6667, 0.1123], ["Ga", 0.3333, 0.1667, 0.1123], ["Ga", 0.5, 0.5, 0.1123], ["Ga", 0.6667, 0.8333, 0.1123], ["Ga", 0.5, 0.0, 0.1123], ["Ga", 0.6667, 0.3333, 0.1123], ["Ga", 0.8333, 0.6667, 0.1123], ["Ga", 0.8333, 0.1667, 0.1123], ["N", 0.1667, 0.6667, 0.1261], ["N", 0.3333, 1.0, 0.1261], ["N", 0.1667, 0.1667, 0.1261], ["N", 0.3333, 0.5, 0.1261], ["N", 0.5, 0.8333, 0.1261], ["N", 0.5, 0.3333, 0.1261], ["N", 0.6667, 0.6667, 0.1261], ["N", 0.8333, 1.0, 0.1261], ["N", 0.6667, 0.1667, 0.1261], ["N", 0.8333, 0.5, 0.1261], ["N", 0.0, 0.8333, 0.1261], ["N", 1.0, 0.3333, 0.1261], ["Ga", 0.1667, 0.6667, 0.1684], ["Ga", 0.3333, 1.0, 0.1684], ["Ga", 0.1667, 0.1667, 0.1684], ["Ga", 0.3333, 0.5, 0.1684], ["Ga", 0.5, 0.8333, 0.1684], ["Ga", 0.5, 0.3333, 0.1684], ["Ga", 0.6667, 0.6667, 0.1684], ["Ga", 0.8333, 1.0, 0.1684], ["Ga", 0.6667, 0.1667, 0.1684], ["Ga", 0.8333, 0.5, 0.1684], ["Ga", 0.0, 0.8333, 0.1684], ["Ga", 1.0, 0.3333, 0.1684], ["N", 0.0, 0.5, 0.1822], ["N", 0.1667, 0.8333, 0.1822], ["N", 0.0, 0.0, 0.1822], ["N", 0.1667, 0.3333, 0.1822], ["N", 0.3333, 0.6667, 0.1822], ["N", 0.3333, 0.1667, 0.1822], ["N", 0.5, 0.5, 0.1822], ["N", 0.6667, 0.8333, 0.1822], ["N", 0.5, 0.0, 0.1822], ["N", 0.6667, 0.3333, 0.1822], ["N", 0.8333, 0.6667, 0.1822], ["N", 0.8333, 0.1667, 0.1822], ["Ga", 0.0, 0.5, 0.2245], ["Ga", 0.1667, 0.8333, 0.2245], ["Ga", 0.0, 0.0, 0.2245], ["Ga", 0.1667, 0.3333, 0.2245], ["Ga", 0.3333, 0.6667, 0.2245], ["Ga", 0.3333, 0.1667, 0.2245], ["Ga", 0.5, 0.5, 0.2245], ["Ga", 0.6667, 0.8333, 0.2245], ["Ga", 0.5, 0.0, 0.2245], ["Ga", 0.6667, 0.3333, 0.2245], ["Ga", 0.8333, 0.6667, 0.2245], ["Ga", 0.8333, 0.1667, 0.2245], ["N", 0.1667, 0.6667, 0.2384], ["N", 0.3333, 1.0, 0.2384], ["N", 0.1667, 0.1667, 0.2384], ["N", 0.3333, 0.5, 0.2384], ["N", 0.5, 0.8333, 0.2384], ["N", 0.5, 0.3333, 0.2384], ["N", 0.6667, 0.6667, 0.2384], ["N", 0.8333, 1.0, 0.2384], ["N", 0.6667, 0.1667, 0.2384], ["N", 0.8333, 0.5, 0.2384], ["N", 0.0, 0.8333, 0.2384], ["N", 1.0, 0.3333, 0.2384], ["H", 0.3333, 1.0, 0.2604], ["H", 0.1667, 0.1667, 0.2604], ["H", 0.3333, 0.5, 0.2604], ["H", 0.5, 0.8333, 0.2604], ["H", 0.6667, 0.6667, 0.2604], ["H", 0.6667, 0.1667, 0.2604], ["H", 0.8333, 0.5, 0.2604], ["H", 0.0, 0.8333, 0.2604], ["H", 1.0, 0.3333, 0.2604], ["N", 0.1765, 0.8423, 0.6465], ["Ta", 0.0031, 0.8146, 0.6683], ["N", 0.3033, 0.0578, 0.9159], ["O", 0.1648, 0.3838, 0.8403], ["O", 0.0684, 0.9007, 0.7487], ["O", 0.41, 0.272, 0.8558], ["N", 0.807, 0.2051, 0.8483], ["O", 0.3293, 0.8188, 0.6858], ["O", 0.9998, 0.6975, 0.7861], ["O", 0.9152, 0.8511, 0.7001], ["O", 0.1599, 0.5204, 0.6883], ["O", 0.9975, 0.1664, 0.8077], ["O", 0.6446, 0.9918, 0.6913], ["Al", 0.5341, 0.6589, 0.9477], ["O", 0.1906, 0.2742, 0.902], ["Ta", 0.8238, 0.3055, 0.9425], ["O", 0.4346, 0.334, 0.7463], ["Ta", 0.2598, 0.5746, 0.7778], ["Ta", 0.3347, 0.1025, 0.8298], ["O", 0.7521, 0.4931, 0.7635], ["O", 0.5466, 0.5149, 0.9593], ["O", 0.9764, 0.7832, 0.8442], ["O", 0.2307, 0.9277, 0.8088], ["O", 0.4672, 0.4708, 0.648], ["Ta", 0.9615, 0.4866, 0.7013], ["Ta", 0.3119, 0.2096, 0.8926], ["Al", 0.4952, 0.3315, 0.66], ["O", 0.8253, 0.6709, 0.9555], ["O", 0.8571, 0.696, 0.6452], ["O", 0.2879, 0.6756, 0.8616], ["O", 0.8552, 0.3013, 0.7911], ["Al", 0.6894, 0.4995, 0.9374], ["Al", 0.1323, 0.6142, 0.8812], ["O", 0.9685, 0.8776, 0.9037], ["O", 0.2889, 0.3704, 0.702], ["Al", 0.1627, 0.1407, 0.6668], ["O", 0.4423, 0.518, 0.8684], ["O", 0.2044, 0.3743, 0.7747], ["Ta", 0.0131, 0.0122, 0.7243], ["O", 0.8001, 0.5144, 0.7044], ["Al", 0.3366, 0.6804, 0.9262], ["O", 0.6735, 0.9812, 0.8048], ["Ta", 0.6726, 0.1586, 0.6704], ["O", 0.1431, 0.3416, 0.9582], ["Al", 0.1793, 0.6823, 0.6642], ["O", 0.6323, 0.6199, 0.7293], ["O", 0.4857, 0.0426, 0.963], ["Ta", 0.5936, 0.4806, 0.8755], ["Ta", 0.8255, 0.3443, 0.8774], ["O", 0.376, 0.6506, 0.9613], ["Ta", 0.8428, 0.6727, 0.8177], ["O", 0.5015, 0.0975, 0.8287], ["Ta", 0.1811, 0.856, 0.7712], ["O", 0.3543, 0.5525, 0.7433], ["O", 0.0499, 0.6902, 0.6909], ["Ta", 0.2988, 0.4848, 0.6725], ["O", 0.5802, 0.8171, 0.7514], ["O", 0.826, 0.5012, 0.8164], ["O", 0.1303, 0.7661, 0.8939], ["O", 0.6625, 0.3394, 0.9607], ["Al", 0.1172, 0.3574, 0.9224], ["O", 0.6823, 0.3796, 0.8642], ["O", 0.0332, 0.9942, 0.6459], ["O", 0.8223, 0.2956, 0.6932], ["Ta", 0.9118, 0.4856, 0.7772], ["Al", 0.1438, 0.2035, 0.7863], ["O", 0.6246, 0.8155, 0.6436], ["Al", 0.065, 0.864, 0.8754], ["O", 0.1822, 0.3175, 0.648], ["O", 0.3625, 0.2108, 0.9654], ["O", 0.6787, 0.8078, 0.9618], ["O", 0.1734, 0.81, 0.958], ["O", 0.7946, 0.164, 0.6431], ["Ta", 0.7278, 0.9009, 0.7764], ["O", 0.5855, 0.946, 0.8662], ["O", 0.0227, 0.534, 0.6476], ["Ta", 0.5927, 0.9406, 0.9052], ["O", 0.2759, 0.1871, 0.8034], ["Ta", 0.6491, 0.4634, 0.7288], ["N", 0.4941, 0.9912, 0.6459], ["O", 0.8718, 0.0082, 0.7498], ["N", 0.9883, 0.4776, 0.8613], ["O", 0.6301, 0.3007, 0.6467], ["Ta", 0.5088, 0.845, 0.6685], ["Al", 0.3287, 0.9741, 0.6698], ["O", 0.3333, 0.1795, 0.6477], ["O", 0.2038, 0.0309, 0.8627], ["O", 0.475, 0.1058, 0.6915], ["O", 0.3838, 0.8529, 0.9171], ["O", 0.4608, 0.6639, 0.6911], ["Al", 0.5114, 0.6743, 0.7275], ["O", 0.6404, 0.1298, 0.9147], ["Al", 0.638, 0.059, 0.8347], ["O", 0.9713, 0.9762, 0.9602], ["Ta", 0.971, 0.3111, 0.8232], ["O", 0.2022, 0.0238, 0.6911], ["O", 0.7932, 0.1518, 0.9646], ["O", 0.1834, 0.5427, 0.9119], ["Ta", 0.4671, 0.1738, 0.9402], ["O", 0.0479, 0.1378, 0.6948], ["O", 0.9356, 0.2974, 0.9111], ["O", 0.1606, 0.1694, 0.7485], ["Ta", 0.3299, 0.5531, 0.8433], ["O", 0.6873, 0.6048, 0.9069], ["N", 0.9969, 0.4882, 0.7407], ["Ta", 0.434, 0.1693, 0.7274], ["O", 0.506, 0.7204, 0.9144], ["O", 0.3212, 0.6544, 0.6448], ["Al", 0.2352, 0.8737, 0.9244], ["O", 0.69, 0.6103, 0.844], ["O", 0.6112, 0.2505, 0.7387], ["Al", 0.289, 0.3601, 0.741], ["O", 0.2509, 0.7342, 0.7636], ["O", 0.9559, 0.4527, 0.9632], ["O", 0.7597, 0.9402, 0.9138], ["N", 0.4921, 0.3308, 0.9109], ["O", 0.5177, 0.3485, 0.697], ["O", 0.0881, 0.5079, 0.801], ["N", 0.3956, 0.6308, 0.8062], ["Ta", 0.8504, 0.8496, 0.9347], ["O", 0.7781, 0.778, 0.7927], ["O", 0.3423, 0.0148, 0.7524], ["O", 0.7905, 0.4288, 0.9155]]}, "structure_after_r2scan": {"lattice_angstrom": [[9.567, 5.524, 0.0], [-9.567, 5.524, 0.0], [0.0, 0.0, 46.269]], "sites_fractional": [["Ga", 0.0017, 0.5051, 0.6092], ["Ga", 0.1682, 0.8378, 0.6061], ["Ga", 0.0004, 0.998, 0.6058], ["Ga", 0.1658, 0.3327, 0.6071], ["Ga", 0.3317, 0.6689, 0.6041], ["Ga", 0.3321, 0.1678, 0.6061], ["Ga", 0.497, 0.5024, 0.6074], ["Ga", 0.6629, 0.8329, 0.6052], ["Ga", 0.4986, 0.0012, 0.6058], ["Ga", 0.665, 0.3307, 0.6061], ["Ga", 0.8348, 0.6691, 0.6061], ["Ga", 0.8303, 0.1667, 0.6047], ["N", 0.1653, 0.6687, 0.5919], ["N", 0.334, 0.0052, 0.5918], ["N", 0.166, 0.168, 0.5926], ["N", 0.3312, 0.4997, 0.5928], ["N", 0.4978, 0.8344, 0.591], ["N", 0.4994, 0.3363, 0.5932], ["N", 0.665, 0.6654, 0.5932], ["N", 0.8336, 0.9998, 0.593], ["N", 0.6648, 0.1676, 0.5911], ["N", 0.832, 0.4993, 0.5939], ["N", 0.9996, 0.8337, 0.5913], ["N", 0.0007, 0.3359, 0.594], ["Ga", 0.1659, 0.6669, 0.5503], ["Ga", 0.3334, 0.0005, 0.5502], ["Ga", 0.1668, 0.167, 0.5504], ["Ga", 0.3331, 0.4997, 0.5504], ["Ga", 0.4995, 0.8338, 0.5496], ["Ga", 0.5, 0.3338, 0.5507], ["Ga", 0.6664, 0.6661, 0.5506], ["Ga", 0.8336, 0.9999, 0.5504], ["Ga", 0.6658, 0.1666, 0.5497], ["Ga", 0.8337, 0.4999, 0.5511], ["Ga", 0.0003, 0.8334, 0.55], ["Ga", 0.0008, 0.3348, 0.5511], ["N", 0.0, 0.5, 0.5364], ["N", 0.1667, 0.8333, 0.5364], ["N", 0.0, 0.0, 0.5364], ["N", 0.1667, 0.3333, 0.5364], ["N", 0.3333, 0.6667, 0.5364], ["N", 0.3333, 0.1667, 0.5364], ["N", 0.5, 0.5, 0.5364], ["N", 0.6667, 0.8333, 0.5364], ["N", 0.5, 0.0, 0.5364], ["N", 0.6667, 0.3333, 0.5364], ["N", 0.8333, 0.6667, 0.5364], ["N", 0.8333, 0.1667, 0.5364], ["Ga", 0.0, 0.5, 0.4941], ["Ga", 0.1667, 0.8333, 0.4941], ["Ga", 0.0, 0.0, 0.4941], ["Ga", 0.1667, 0.3333, 0.4941], ["Ga", 0.3333, 0.6667, 0.4941], ["Ga", 0.3333, 0.1667, 0.4941], ["Ga", 0.5, 0.5, 0.4941], ["Ga", 0.6667, 0.8333, 0.4941], ["Ga", 0.5, 0.0, 0.4941], ["Ga", 0.6667, 0.3333, 0.4941], ["Ga", 0.8333, 0.6667, 0.4941], ["Ga", 0.8333, 0.1667, 0.4941], ["N", 0.1667, 0.6667, 0.4803], ["N", 0.3333, 1.0, 0.4803], ["N", 0.1667, 0.1667, 0.4803], ["N", 0.3333, 0.5, 0.4803], ["N", 0.5, 0.8333, 0.4803], ["N", 0.5, 0.3333, 0.4803], ["N", 0.6667, 0.6667, 0.4803], ["N", 0.8333, 1.0, 0.4803], ["N", 0.6667, 0.1667, 0.4803], ["N", 0.8333, 0.5, 0.4803], ["N", 0.0, 0.8333, 0.4803], ["N", 1.0, 0.3333, 0.4803], ["Ga", 0.1667, 0.6667, 0.438], ["Ga", 0.3333, 1.0, 0.438], ["Ga", 0.1667, 0.1667, 0.438], ["Ga", 0.3333, 0.5, 0.438], ["Ga", 0.5, 0.8333, 0.438], ["Ga", 0.5, 0.3333, 0.438], ["Ga", 0.6667, 0.6667, 0.438], ["Ga", 0.8333, 1.0, 0.438], ["Ga", 0.6667, 0.1667, 0.438], ["Ga", 0.8333, 0.5, 0.438], ["Ga", 0.0, 0.8333, 0.438], ["Ga", 1.0, 0.3333, 0.438], ["N", 0.0, 0.5, 0.4242], ["N", 0.1667, 0.8333, 0.4242], ["N", 0.0, 0.0, 0.4242], ["N", 0.1667, 0.3333, 0.4242], ["N", 0.3333, 0.6667, 0.4242], ["N", 0.3333, 0.1667, 0.4242], ["N", 0.5, 0.5, 0.4242], ["N", 0.6667, 0.8333, 0.4242], ["N", 0.5, 0.0, 0.4242], ["N", 0.6667, 0.3333, 0.4242], ["N", 0.8333, 0.6667, 0.4242], ["N", 0.8333, 0.1667, 0.4242], ["Ga", 0.0, 0.5, 0.3819], ["Ga", 0.1667, 0.8333, 0.3819], ["Ga", 0.0, 0.0, 0.3819], ["Ga", 0.1667, 0.3333, 0.3819], ["Ga", 0.3333, 0.6667, 0.3819], ["Ga", 0.3333, 0.1667, 0.3819], ["Ga", 0.5, 0.5, 0.3819], ["Ga", 0.6667, 0.8333, 0.3819], ["Ga", 0.5, 0.0, 0.3819], ["Ga", 0.6667, 0.3333, 0.3819], ["Ga", 0.8333, 0.6667, 0.3819], ["Ga", 0.8333, 0.1667, 0.3819], ["N", 0.1667, 0.6667, 0.368], ["N", 0.3333, 1.0, 0.368], ["N", 0.1667, 0.1667, 0.368], ["N", 0.3333, 0.5, 0.368], ["N", 0.5, 0.8333, 0.368], ["N", 0.5, 0.3333, 0.368], ["N", 0.6667, 0.6667, 0.368], ["N", 0.8333, 1.0, 0.368], ["N", 0.6667, 0.1667, 0.368], ["N", 0.8333, 0.5, 0.368], ["N", 0.0, 0.8333, 0.368], ["N", 1.0, 0.3333, 0.368], ["H", 0.3333, 1.0, 0.346], ["H", 0.1667, 0.1667, 0.346], ["H", 0.3333, 0.5, 0.346], ["H", 0.5, 0.8333, 0.346], ["H", 0.6667, 0.6667, 0.346], ["H", 0.6667, 0.1667, 0.346], ["H", 0.8333, 0.5, 0.346], ["H", 0.0, 0.8333, 0.346], ["H", 1.0, 0.3333, 0.346], ["Ga", 0.0007, 0.4971, 0.0018], ["Ga", 0.1695, 0.8311, 0.9966], ["Ga", 0.0002, 0.9979, 0.9998], ["Ga", 0.1642, 0.3333, 0.9964], ["Ga", 0.3369, 0.6627, 0.0002], ["Ga", 0.3332, 0.1663, 0.0034], ["Ga", 0.504, 0.4954, 0.9999], ["Ga", 0.6708, 0.833, 0.0012], ["Ga", 0.4991, 0.0027, 0.0011], ["Ga", 0.6666, 0.333, 0.0025], ["Ga", 0.8342, 0.6673, 0.9974], ["Ga", 0.8325, 0.165, 0.003], ["N", 0.1702, 0.665, 0.0127], ["N", 0.329, 0.9959, 0.0145], ["N", 0.1637, 0.1668, 0.0128], ["N", 0.3352, 0.4947, 0.013], ["N", 0.5023, 0.8348, 0.0131], ["N", 0.5029, 0.3342, 0.0158], ["N", 0.6691, 0.6649, 0.0142], ["N", 0.8352, 0.9986, 0.0144], ["N", 0.6655, 0.1671, 0.0156], ["N", 0.8344, 0.503, 0.0136], ["N", 0.0021, 0.8305, 0.0122], ["N", 0.0015, 0.3316, 0.0148], ["Ga", 0.1676, 0.6674, 0.0555], ["Ga", 0.332, 0.9985, 0.0562], ["Ga", 0.1653, 0.1673, 0.0556], ["Ga", 0.3332, 0.4983, 0.0554], ["Ga", 0.5004, 0.8337, 0.0559], ["Ga", 0.5008, 0.3344, 0.0571], ["Ga", 0.6674, 0.6659, 0.056], ["Ga", 0.8337, 0.9995, 0.0565], ["Ga", 0.6661, 0.1667, 0.057], ["Ga", 0.8335, 0.5014, 0.056], ["Ga", 0.0004, 0.8323, 0.055], ["Ga", 0.0012, 0.3334, 0.0563], ["N", 0.0, 0.5, 0.07], ["N", 0.1667, 0.8333, 0.07], ["N", 0.0, 0.0, 0.07], ["N", 0.1667, 0.3333, 0.07], ["N", 0.3333, 0.6667, 0.07], ["N", 0.3333, 0.1667, 0.07], ["N", 0.5, 0.5, 0.07], ["N", 0.6667, 0.8333, 0.07], ["N", 0.5, 0.0, 0.07], ["N", 0.6667, 0.3333, 0.07], ["N", 0.8333, 0.6667, 0.07], ["N", 0.8333, 0.1667, 0.07], ["Ga", 0.0, 0.5, 0.1123], ["Ga", 0.1667, 0.8333, 0.1123], ["Ga", 0.0, 0.0, 0.1123], ["Ga", 0.1667, 0.3333, 0.1123], ["Ga", 0.3333, 0.6667, 0.1123], ["Ga", 0.3333, 0.1667, 0.1123], ["Ga", 0.5, 0.5, 0.1123], ["Ga", 0.6667, 0.8333, 0.1123], ["Ga", 0.5, 0.0, 0.1123], ["Ga", 0.6667, 0.3333, 0.1123], ["Ga", 0.8333, 0.6667, 0.1123], ["Ga", 0.8333, 0.1667, 0.1123], ["N", 0.1667, 0.6667, 0.1261], ["N", 0.3333, 1.0, 0.1261], ["N", 0.1667, 0.1667, 0.1261], ["N", 0.3333, 0.5, 0.1261], ["N", 0.5, 0.8333, 0.1261], ["N", 0.5, 0.3333, 0.1261], ["N", 0.6667, 0.6667, 0.1261], ["N", 0.8333, 1.0, 0.1261], ["N", 0.6667, 0.1667, 0.1261], ["N", 0.8333, 0.5, 0.1261], ["N", 0.0, 0.8333, 0.1261], ["N", 1.0, 0.3333, 0.1261], ["Ga", 0.1667, 0.6667, 0.1684], ["Ga", 0.3333, 1.0, 0.1684], ["Ga", 0.1667, 0.1667, 0.1684], ["Ga", 0.3333, 0.5, 0.1684], ["Ga", 0.5, 0.8333, 0.1684], ["Ga", 0.5, 0.3333, 0.1684], ["Ga", 0.6667, 0.6667, 0.1684], ["Ga", 0.8333, 1.0, 0.1684], ["Ga", 0.6667, 0.1667, 0.1684], ["Ga", 0.8333, 0.5, 0.1684], ["Ga", 0.0, 0.8333, 0.1684], ["Ga", 1.0, 0.3333, 0.1684], ["N", 0.0, 0.5, 0.1822], ["N", 0.1667, 0.8333, 0.1822], ["N", 0.0, 0.0, 0.1822], ["N", 0.1667, 0.3333, 0.1822], ["N", 0.3333, 0.6667, 0.1822], ["N", 0.3333, 0.1667, 0.1822], ["N", 0.5, 0.5, 0.1822], ["N", 0.6667, 0.8333, 0.1822], ["N", 0.5, 0.0, 0.1822], ["N", 0.6667, 0.3333, 0.1822], ["N", 0.8333, 0.6667, 0.1822], ["N", 0.8333, 0.1667, 0.1822], ["Ga", 0.0, 0.5, 0.2245], ["Ga", 0.1667, 0.8333, 0.2245], ["Ga", 0.0, 0.0, 0.2245], ["Ga", 0.1667, 0.3333, 0.2245], ["Ga", 0.3333, 0.6667, 0.2245], ["Ga", 0.3333, 0.1667, 0.2245], ["Ga", 0.5, 0.5, 0.2245], ["Ga", 0.6667, 0.8333, 0.2245], ["Ga", 0.5, 0.0, 0.2245], ["Ga", 0.6667, 0.3333, 0.2245], ["Ga", 0.8333, 0.6667, 0.2245], ["Ga", 0.8333, 0.1667, 0.2245], ["N", 0.1667, 0.6667, 0.2384], ["N", 0.3333, 1.0, 0.2384], ["N", 0.1667, 0.1667, 0.2384], ["N", 0.3333, 0.5, 0.2384], ["N", 0.5, 0.8333, 0.2384], ["N", 0.5, 0.3333, 0.2384], ["N", 0.6667, 0.6667, 0.2384], ["N", 0.8333, 1.0, 0.2384], ["N", 0.6667, 0.1667, 0.2384], ["N", 0.8333, 0.5, 0.2384], ["N", 0.0, 0.8333, 0.2384], ["N", 1.0, 0.3333, 0.2384], ["H", 0.3333, 1.0, 0.2604], ["H", 0.1667, 0.1667, 0.2604], ["H", 0.3333, 0.5, 0.2604], ["H", 0.5, 0.8333, 0.2604], ["H", 0.6667, 0.6667, 0.2604], ["H", 0.6667, 0.1667, 0.2604], ["H", 0.8333, 0.5, 0.2604], ["H", 0.0, 0.8333, 0.2604], ["H", 1.0, 0.3333, 0.2604], ["N", 0.1788, 0.8481, 0.6463], ["Ta", 0.0058, 0.8243, 0.6688], ["N", 0.3132, 0.0647, 0.9151], ["O", 0.172, 0.3934, 0.8397], ["O", 0.0805, 0.9078, 0.7475], ["O", 0.4233, 0.2848, 0.8565], ["N", 0.8151, 0.2153, 0.8479], ["O", 0.3313, 0.8251, 0.6857], ["O", 0.0118, 0.7101, 0.7865], ["O", 0.9167, 0.8613, 0.7005], ["O", 0.1636, 0.5278, 0.6882], ["O", 0.0049, 0.1743, 0.8067], ["O", 0.6456, 0.9994, 0.6912], ["Al", 0.5349, 0.6598, 0.9474], ["O", 0.2016, 0.2851, 0.9023], ["Ta", 0.8331, 0.3152, 0.9424], ["O", 0.4517, 0.3525, 0.7469], ["Ta", 0.269, 0.585, 0.7778], ["Ta", 0.3436, 0.1148, 0.8299], ["O", 0.7642, 0.5142, 0.7629], ["O", 0.5431, 0.5143, 0.9594], ["O", 0.9869, 0.7952, 0.8437], ["O", 0.237, 0.9417, 0.8086], ["O", 0.4699, 0.476, 0.6481], ["Ta", 0.9642, 0.4952, 0.7003], ["Ta", 0.3253, 0.2219, 0.8933], ["Al", 0.497, 0.3366, 0.6606], ["O", 0.8218, 0.6664, 0.9557], ["O", 0.8611, 0.7054, 0.6453], ["O", 0.2949, 0.6855, 0.8614], ["O", 0.8647, 0.3145, 0.7907], ["Al", 0.6801, 0.4934, 0.9367], ["Al", 0.1394, 0.6233, 0.8807], ["O", 0.9732, 0.8802, 0.9035], ["O", 0.2971, 0.3823, 0.7024], ["Al", 0.1629, 0.1471, 0.6659], ["O", 0.4502, 0.525, 0.868], ["O", 0.2095, 0.3834, 0.7739], ["Ta", 0.0252, 0.0227, 0.7241], ["O", 0.8044, 0.5255, 0.7028], ["Al", 0.3408, 0.6861, 0.9261], ["O", 0.6824, 0.9945, 0.8046], ["Ta", 0.6741, 0.1656, 0.6704], ["O", 0.1437, 0.3441, 0.9582], ["Al", 0.1821, 0.6893, 0.664], ["O", 0.6448, 0.6382, 0.7275], ["O", 0.4907, 0.0382, 0.9627], ["Ta", 0.6055, 0.4939, 0.8744], ["Ta", 0.835, 0.3549, 0.8768], ["O", 0.378, 0.6538, 0.9612], ["Ta", 0.8536, 0.6869, 0.8171], ["O", 0.5092, 0.1075, 0.829], ["Ta", 0.194, 0.8688, 0.771], ["O", 0.3683, 0.5644, 0.744], ["O", 0.0538, 0.6982, 0.6906], ["Ta", 0.303, 0.4924, 0.6726], ["O", 0.5906, 0.8318, 0.751], ["O", 0.8296, 0.5126, 0.8157], ["O", 0.1375, 0.7751, 0.8934], ["O", 0.6674, 0.341, 0.9607], ["Al", 0.124, 0.3645, 0.9222], ["O", 0.6926, 0.3916, 0.8634], ["O", 0.0333, 0.0007, 0.6453], ["O", 0.8248, 0.305, 0.6924], ["Ta", 0.9215, 0.4997, 0.7769], ["Al", 0.1542, 0.2142, 0.786], ["O", 0.6251, 0.8229, 0.6435], ["Al", 0.0743, 0.8753, 0.875], ["O", 0.1851, 0.3229, 0.6482], ["O", 0.3701, 0.2066, 0.9655], ["O", 0.6794, 0.8081, 0.9614], ["O", 0.1773, 0.8162, 0.9578], ["O", 0.7944, 0.1676, 0.6432], ["Ta", 0.7373, 0.9143, 0.7763], ["O", 0.5929, 0.9524, 0.8658], ["O", 0.0252, 0.5395, 0.6476], ["Ta", 0.5972, 0.9437, 0.9049], ["O", 0.2888, 0.2052, 0.804], ["Ta", 0.6598, 0.4813, 0.7286], ["N", 0.4937, 0.9985, 0.6462], ["O", 0.8867, 0.0197, 0.7505], ["N", 0.9962, 0.4874, 0.8605], ["O", 0.6306, 0.3053, 0.6466], ["Ta", 0.5102, 0.8517, 0.6687], ["Al", 0.3291, 0.9804, 0.6702], ["O", 0.3351, 0.1851, 0.648], ["O", 0.213, 0.0424, 0.8626], ["O", 0.4748, 0.1121, 0.6922], ["O", 0.3882, 0.8577, 0.9169], ["O", 0.4632, 0.6722, 0.6913], ["Al", 0.521, 0.6886, 0.7274], ["O", 0.6426, 0.1313, 0.9149], ["Al", 0.645, 0.068, 0.8349], ["O", 0.9701, 0.9692, 0.9599], ["Ta", 0.978, 0.3183, 0.8224], ["O", 0.194, 0.0212, 0.6897], ["O", 0.8003, 0.1609, 0.9643], ["O", 0.1885, 0.549, 0.9114], ["Ta", 0.4757, 0.1717, 0.94], ["O", 0.057, 0.1492, 0.695], ["O", 0.9435, 0.3062, 0.9108], ["O", 0.1771, 0.1799, 0.7483], ["Ta", 0.3364, 0.5617, 0.8436], ["O", 0.6923, 0.6129, 0.9074], ["N", 0.9993, 0.4979, 0.7399], ["Ta", 0.4518, 0.1855, 0.7287], ["O", 0.5076, 0.7217, 0.9142], ["O", 0.3239, 0.6607, 0.6448], ["Al", 0.2402, 0.8799, 0.9241], ["O", 0.7027, 0.6264, 0.8447], ["O", 0.6289, 0.2647, 0.7391], ["Al", 0.3015, 0.3724, 0.7413], ["O", 0.2642, 0.7472, 0.7637], ["O", 0.9643, 0.4633, 0.9628], ["O", 0.7622, 0.9395, 0.9133], ["N", 0.5046, 0.339, 0.9121], ["O", 0.5245, 0.3568, 0.6975], ["O", 0.0959, 0.5191, 0.8004], ["N", 0.4032, 0.6385, 0.8065], ["Ta", 0.8502, 0.844, 0.9339], ["O", 0.7839, 0.7885, 0.7925], ["O", 0.3555, 0.0302, 0.7534], ["O", 0.7938, 0.4313, 0.9151]]}, "definitions": "The barrier for holes is the channel's valence edge less the insulator's, and that for electrons is the insulator's conduction edge less the channel's. By our own rule, the glass's valence edge passes over one filled level for every 20 anions, which in oxides usually puts it 0.2 to 0.7 eV under the highest, and with nitrogen can put it further. Its conduction edge passes over up to as many empty levels that are spread over fewer than ten atoms.", "run_times": ["r²SCAN and HSE06 on the channel's crystal (4 atoms): 11 s on 16 vCPUs (Intel Xeon).", "melt, quench and vibrations of the glass with PET-MAD, 6 runs (105 atoms): 2,579 to 3,092 s each on 4 vCPUs (AMD EPYC).", "r²SCAN relaxation of the glass in the DFT code, 6 runs (105 atoms): 155 to 717 s each on 16 vCPUs (AMD EPYC, Intel Xeon).", "levels of the glass in the DFT code, once with HSE06 and twice with dielectric-dependent PBE0, 6 runs (105 atoms): 257 to 639 s each on 16 vCPUs (AMD EPYC, Intel Xeon).", "melt and quench of the insulator on the channel with PET-MAD, 10 runs (291 atoms): 627 to 2,263 s each on 16 vCPUs (AMD EPYC, Intel Xeon).", "r²SCAN relaxation of the stack in the DFT code, 10 runs (381 atoms): 380 to 1,365 s each on 16 vCPUs (AMD EPYC, Intel Xeon)."]}